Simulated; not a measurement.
{"formula": "Y5Au2Sb", "space_group": "I4/mcm", "property": "Bader charges", "method": {"name": "r²SCAN, with Bader's analysis of the density", "program": "our DFT code", "known_error": "In our tests on over 100 crystals, our DFT code's and VASP's mean charges of an element differed by 0.01 e in the median, and by about 0.3 e at most, in perchlorates, where our DFT code's match a calculation with all the electrons."}, "notes": ["Sites are numbered by element in the order of the structure's list, and are given only where an element's atoms differ by 0.05 e or more.", "A Bader charge is not an oxidation state: in a salt it's usually smaller, and in an alloy it also counts how the atoms share the space.", "Our own script averages the atoms' charges, and gives any maximum of the density on a bond between two like atoms of a non-metal or metalloid to those atoms.", "Electrons between the atoms, as in an electride, count as an atom's unless the density has a maximum there.", "The values leave out spin–orbit coupling."], "values": {"mean_charges_e": {"Y": 1.48, "Au": -2.46, "Sb": -2.2}, "charges_of_unlike_sites_e": {"Y1": 1.61, "Y2": 1.44}, "mean_basin_volumes_Å3": {"Y": 18.8, "Au": 35.9, "Sb": 44.1}, "electrons_outside_the_atoms_per_formula_unit": 0.27}, "structure": {"cell": {"a": 8.073, "c": 13.053}, "sites": [["Y", "4c", 0, 0, 0], ["Y", "16l", 0.1561, 0.6561, 0.1417], ["Au", "8h", 0.3632, 0.8632, 0], ["Sb", "4a", 0, 0, 0.25]], "relaxed_in": "r²SCAN", "starting_structure": "a calculated one, made by putting other elements into a structure from the Materials Project or the Crystallography Open Database and relaxing it with the learned potential PET-OMat"}, "ground_state": {"method": "r²SCAN", "program": "our DFT code", "energy_above_hull_meV_per_atom": 7, "magnetic_order": "none"}, "notes_on_the_results": {"notes": ["The density has maxima away from the nuclei, whose 0.27 electrons per formula unit belong to no atom."]}, "run_times": {"this_property": ["Our DFT code, r²SCAN single point with Bader charges (16 atoms, 200 k-points): 55 s on 4 vCPUs (Intel Xeon)."]}}